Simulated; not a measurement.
{"formula": "C6H12CaCoO12", "space_group": "C2/c", "property": "relaxed structure and formation energy", "method": {"name": "r²SCAN+U+rVV10 (U = 2.3 eV on Co)", "program": "dft", "known_error": "On molecular and organic crystals with hydrogen in our tests, none with a Hubbard U, it put 14 formation energies 0.1 eV per atom below their measured enthalpies, and made volumes 5% too small, on average. Its competing phases and elements may have used any of our builds. Put on one zero, their energies agreed within 0.13 meV per atom in nine of ten, but about one magnetic run in fifty ended in another state."}, "notes": ["The hull is built from a list of measured and predicted phases of these elements, in the same method. Most of those were relaxed by a learned potential and then loosely by DFT, which in a few left the potential's cell as it was.", "The energies of the metals with a U, and of O₂, F₂ and Cl₂, each have a shift that is fitted to measured formation enthalpies.", "The formation energy leaves out zero-point energy, which matters with so much hydrogen.", "An organic compound can lie far above the hull and still keep, since its bonds change only over high barriers.", "The groups are judged by their atoms' distances, and leave out bonds to metals.", "A label such as H1 counts that element's sites, in the structure's order.", "Our list of phases has no other structure of this formula, so none was compared.", "In our tests on oxides, the gap in r²SCAN with a U missed measured ones by 0.5 eV on average, and was about as often too wide as too narrow.", "r²SCAN+U+rVV10 can choose the wrong magnetic order, or give one to a crystal that really has none."], "caution": "Some of these results are doubtful; see the notes after them.", "values": {"formation_energy_eV_per_atom": -1.173, "energy_above_hull_meV_per_atom": 69, "band_gap_eV": 3.87, "gap_is_direct": true, "least_direct_gap_eV": 3.87, "density_g_per_cm3": 2.19, "volume_Å3_per_atom": 8.9, "magnetic_order": "antiferromagnetic", "kind_of_order_is_decided_in_this_method": false, "net_moment_μB_per_formula_unit": 0.0, "covalent_groups_of_non_metals_per_formula_unit": {"H2O": 4, "C3H2O4": 2}, "dimensions_of_bonding": 2, "is_polar": false, "nearest_neighbours_Å": {"H–O": 0.97, "H–C": 1.09, "C–O": 1.26, "Co–O": 2.06, "Ca–O": 2.37}, "neighbours": {"Ca": "8 O at 2.37 to 2.53 Å", "Co": "6 O (2 at 2.06 and 4 at 2.10 Å) [CoO₆ octahedron, angles 87 to 93°]", "H1, H2, H4 and H5": "1 O at 0.97 to 0.98 Å, facing 1 O at 1.78 to 1.96 Å (O–H···O 162 to 175°)", "H3 and H6": "1 C at 1.09 to 1.10 Å", "C1 and C2": "2 O at 1.26 to 1.27 Å (120 to 123° apart) and 1 C at 1.51 Å", "C3": "2 H at 1.09 and 1.10 Å (108° apart) and 2 C at 1.51 Å (C–C–C 117°)", "O1 and O4": "1 C at 1.26 Å and 1 Ca at 2.37 to 2.44 Å", "O2": "2 H at 0.97 and 0.98 Å (107° apart) and 1 Ca at 2.39 Å", "O3": "2 H at 0.98 Å (107° apart) and 1 Co at 2.10 Å", "O5": "1 C at 1.27 Å, 1 Co at 2.06 Å (C–O–Co 127°) and 1 Ca at 2.53 Å", "O6": "1 C at 1.27 Å and 1 Co at 2.10 Å (C–O–Co 128°)"}, "shortest_distances_of_other_pairs_Å": {"Ca–C": 2.83}, "lowest_mixture_of_other_formulas": [{"formula": "CaCO3·6H2O", "space_group": "C2/c", "share_of_atoms": 0.719, "formation_energy_eV_per_atom": -1.4, "structure_is_from": "the Materials Project"}, {"formula": "CoCO3", "space_group": "R-3c", "share_of_atoms": 0.156, "formation_energy_eV_per_atom": -1.506, "structure_is_from": "the Materials Project"}, {"formula": "C", "share_of_atoms": 0.125}], "energy_above_that_mixture_meV_per_atom": 69}, "measured": ["Measured at 298 K: a = 13.874 Å, b = 7.531 Å, c = 13.131 Å and β = 119.52° (Djeghri et al., Acta Crystallographica C, 2006; COD 2015254). The relaxed volume is 4.6% smaller. In the measured cell, the relaxed fractional coordinates put every atom but H within 0.13 Å of its measured place, and every H within 0.29 Å. A measured place of H is often rough, above all where it was found with X-rays, which hardly see H and put it too near the atom that it is bonded to.", "Measured: volume 9.33 Å³/atom (298 K, diffraction)."], "structure": {"cell": {"a": 13.431, "b": 7.531, "c": 12.992, "beta": 119.92}, "sites": [["Ca", "4e", 0, 0.1222, 0.25], ["Co", "4c", 0.25, 0.25, 0], ["H", "8f", 0.0385, 0.1926, 0.9721], ["H", "8f", 0.1027, 0.2982, 0.092], ["H", "8f", 0.111, 0.3843, 0.623], ["H", "8f", 0.1489, 0.3282, 0.4507], ["H", "8f", 0.1661, 0.1404, 0.5092], ["H", "8f", 0.251, 0.339, 0.7395], ["C", "8f", 0.1255, 0.1712, 0.7376], ["C", "8f", 0.1572, 0.4953, 0.2902], ["C", "8f", 0.161, 0.3523, 0.717], ["O", "8f", 0.0706, 0.0713, 0.6495], ["O", "8f", 0.1087, 0.2203, 0.4515], ["O", "8f", 0.1039, 0.2714, 0.0192], ["O", "8f", 0.1142, 0.352, 0.2367], ["O", "8f", 0.1509, 0.1192, 0.8412], ["O", "8f", 0.2, 0.4868, 0.9016]], "relaxed_in": "r²SCAN+U+rVV10 (U = 2.3 eV on Co)", "before_relaxation": {"source": "a measured one from the Crystallography Open Database", "space_group": "C2/c", "cell": {"a": 13.874, "b": 7.531, "c": 13.131, "beta": 119.52}, "sites": [["Ca", "4e", 0, 0.1273, 0.25], ["Co", "4c", 0.25, 0.25, 0], ["H", "8f", 0.058, 0.209, 0.979], ["H", "8f", 0.111, 0.294, 0.078], ["H", "8f", 0.1154, 0.3818, 0.6415], ["H", "8f", 0.138, 0.312, 0.453], ["H", "8f", 0.146, 0.159, 0.497], ["H", "8f", 0.2348, 0.343, 0.7359], ["C", "8f", 0.1258, 0.1722, 0.742], ["C", "8f", 0.1563, 0.4955, 0.2942], ["C", "8f", 0.1609, 0.3523, 0.7218], ["O", "8f", 0.066, 0.0793, 0.6546], ["O", "8f", 0.1034, 0.2186, 0.4506], ["O", "8f", 0.1107, 0.2607, 0.0232], ["O", "8f", 0.1159, 0.3529, 0.2418], ["O", "8f", 0.1563, 0.1156, 0.8439], ["O", "8f", 0.1962, 0.4853, 0.9037]]}}, "notes_on_the_results": {"notes": ["DFT reaches this structure both by itself and after a learned potential has taken the relaxation's first steps. No distortion of lower symmetry was looked for, except any that an order of spins or orbitals brings, so the crystal may be unstable against one.", "The lowest orders that were compared lie within 1 meV per magnetic atom of each other, so in this method the crystal would order only below about 10 K, if at all, unless other pairs of spins couple more strongly.", "Through its 8 O, Ca shares corners with 2 Co. Through its 6 O, Co shares corners with 2 Ca. That count leaves out C.", "The strongest bonds, judged by their lengths, form layers, and the shortest contact between those is H–O at 1.85 Å. Between atoms other than H it is O–O at 2.83 Å.", "The formation energy is relative to fcc Ca, Co's fitted energy, H₂ molecules, graphite and O₂'s fitted energy.", "The relaxed crystal is itself among the listed phases, and the Materials Project or the COD lists a sample in its space group.", "The magnetic order is undecided, since the lowest states are too close to rank with confidence.", "Occupations of the d shells' natural orbitals, out of 1 for each spin, with U = 2.3 eV on Co: Co, majority 1.00 × 5 and minority 0.99 × 2, 0.11, 0.10, 0.03.", "The electrons with a U may settle in several states, and this is the lowest that a search found in this cell.", "The band gap is direct, at the zone-boundary point k = (0.5, 0.5, −0.5). Here k is in the reciprocal axes of the conventional cell."]}, "run_times": {"relaxation_and_ground_state": ["The learned potential PET-OMat, first guess at the structure, which DFT may not use (64 atoms): 16 s on 4 vCPUs (Intel Xeon).", "r²SCAN+U+rVV10 single point, 17 runs: from 4 s (64 atoms, 12 k-points, light settings) to 2.2 min (128 atoms, 8 k-points, spin-polarised, light settings) on 16 vCPUs, summing to 13 min.", "r²SCAN+U+rVV10 search for the lowest filling of the orbitals, 3 runs (64 atoms, 9 k-points, spin-polarised, light settings): 3.0 to 3.2 min each on 16 vCPUs, summing to 9.4 min.", "r²SCAN+U+rVV10 relaxation, 5 runs (64 atoms, spin-polarised): from 40 s (18 k-points, 2 steps) to 4.8 min (75 k-points, 2 steps) on 16 vCPUs, summing to 12 min.", "r²SCAN+U+rVV10 single point with band energies, 2 runs (64 atoms, 75 k-points, spin-polarised): 1.8 min (bands at 24 k-points) and 2.5 min (bands at 56 k-points) on 16 vCPUs (Intel Xeon).", "Together these used 10 vCPU-hours."]}}